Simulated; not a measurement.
{"formula": "Ti2WFe5B2", "space_group": "P4/mbm", "property": "Bader charges", "method": {"name": "r²SCAN, with Bader's analysis of the density", "program": "our DFT code", "known_error": "In our tests on over 100 crystals, our DFT code's and VASP's mean charges of an element differed by 0.01 e in the median, and by about 0.3 e at most, in perchlorates, where our DFT code's match a calculation with all the electrons."}, "notes": ["Sites are numbered by element in the order of the structure's list, and are given only where an element's atoms differ by 0.05 e or more.", "A Bader charge is not an oxidation state: in a salt it's usually smaller, and in an alloy it also counts how the atoms share the space.", "Our own script averages the atoms' charges, and gives any maximum of the density on a bond between two like atoms of a non-metal or metalloid to those atoms.", "Electrons between the atoms, as in an electride, count as an atom's unless the density has a maximum there.", "The values leave out spin–orbit coupling.", "The remaining notes are on the crystal's structure and ground state.", "r²SCAN puts the magnetic metals Cr, Fe and Co too low in energy beside many of their compounds, so one that has been made can seem unstable, most of all where that element is among its competing phases."], "structure": {"cell": {"a": 8.649, "c": 2.867}, "sites": [["Ti", "4g", 0.174, 0.674, 0], ["W", "2a", 0, 0, 0], ["Fe", "2c", 0, 0.5, 0.5], ["Fe", "8j", 0.0707, 0.2185, 0.5], ["B", "4g", 0.3802, 0.8802, 0]], "relaxed_in": "r²SCAN", "starting_structure": "a calculated one from the Alexandria database"}, "values": {"mean_charges_e": {"Ti": 1.5, "W": 0.28, "Fe": -0.38, "B": -0.69}, "charges_of_unlike_sites_e": {"Fe1": -0.28, "Fe2": -0.41}, "mean_basin_volumes_Å3": {"Ti": 9.1, "W": 14.7, "Fe": 11.6, "B": 8.2}}, "ground_state": {"method": "r²SCAN", "program": "our DFT code", "energy_above_hull_meV_per_atom": 161, "magnetic_order": "none"}, "run_times": {"this_property": ["Our DFT code, r²SCAN single point with Bader charges (20 atoms, 384 k-points): 2.2 min on 4 vCPUs (AMD EPYC)."]}}